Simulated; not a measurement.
{"formula": "Au5GaSn4", "space_group": "P1", "property": "Mössbauer parameters", "of": {"nucleus": "119Sn"}, "method": {"name": "r²SCAN", "program": "dft", "known_error": "In our tests its isomer shifts missed 27 measured ones by 0.12 mm/s on average, and its splittings were typically a quarter off, and too large for tin(II)."}, "notes": ["The parameters are for atoms at rest. Velocities are for the γ ray of 23.87 keV. The splitting has the sign of eQVzz, for the excited level's tabulated quadrupole moment Q of −132 mb (Stone, IAEA, INDC(NDS)-0833, 2021). A site's number counts its element's sites in the structure's order.", "The isomer shift is against CaSnO₃ or SnO₂, from the density at the nucleus by a straight line that is fitted to the measured shifts of 27 sites. How well it ranks similar crystals hasn't been tested.", "Spin–orbit coupling is left out, which can move the gradients at and beside Au and Sn. In our tests it moved some heavy elements' by next to nothing, and Bi's in Bi₂Se₃ by over half.", "Where the asymmetry is near 1, the signs and Vzz's axis say little."], "caution": "The crystal's structure or ground state is in some doubt; see the notes after the results.", "values": {"sites": {"Sn1": {"isomer_shift_mm_per_s": 2.3, "quadrupole_splitting_mm_per_s": 0.6, "Vzz_1e21_V_per_m2": -6.95, "asymmetry": 0.47, "Vzz_axis": "towards a neighbouring Au"}, "Sn2": {"isomer_shift_mm_per_s": 2.66, "quadrupole_splitting_mm_per_s": 0.72, "Vzz_1e21_V_per_m2": 7.59, "asymmetry": 0.97}, "Sn3": {"isomer_shift_mm_per_s": 2.64, "quadrupole_splitting_mm_per_s": 0.66, "Vzz_1e21_V_per_m2": -7.76, "asymmetry": 0.42, "Vzz_axis": "at 13° to its shortest bond (to Au)"}, "Sn4": {"isomer_shift_mm_per_s": 2.32, "quadrupole_splitting_mm_per_s": 0.87, "Vzz_1e21_V_per_m2": -9.83, "asymmetry": 0.65, "Vzz_axis": "at 12° to its shortest bond (to Au)"}}, "mean_isomer_shift_mm_per_s": 2.48}, "structure": {"cell": {"a": 5.505, "b": 6.505, "c": 6.609, "alpha": 85.8, "beta": 67.31, "gamma": 77.56}, "sites": [["Au", "1a", 0, 0, 0], ["Au", "1a", 0.0744, 0.4227, 0.1937], ["Au", "1a", 0.2515, 0.7866, 0.3338], ["Au", "1a", 0.6922, 0.1752, 0.4781], ["Au", "1a", 0.7796, 0.5629, 0.6693], ["Ga", "1a", 0.7236, 0.7912, 0.3368], ["Sn", "1a", 0.1623, 0.1587, 0.5668], ["Sn", "1a", 0.2256, 0.6041, 0.7669], ["Sn", "1a", 0.5522, 0.9645, 0.8916], ["Sn", "1a", 0.6151, 0.4067, 0.102]], "relaxed_in": "r²SCAN", "starting_structure": "a calculated one from the Alexandria database"}, "ground_state": {"method": "r²SCAN", "program": "dft", "energy_above_hull_meV_per_atom": 60, "magnetic_order": "none"}, "notes_on_the_results": {"notes": ["At Sn2 the asymmetry is so near 1 that the quadrupole splitting and Vzz have no sign.", "By Löwdin's projections, Sn2's valence shell holds 1.73 s and 2.43 p electrons, of which the p orbital along the axis of Vzz holds 0.75 electrons, and the two across it 0.84 each on average; Sn3's valence shell holds 1.71 s and 2.45 p electrons, of which the p orbital along the axis of Vzz holds 0.89 electrons, and the two across it 0.78 each on average; Sn4's valence shell holds 1.65 s and 2.65 p electrons, of which the p orbital along the axis of Vzz holds 0.99 electrons, and the two across it 0.83 each on average. These counts move charge from anions to cations, so they compare only between sites with like neighbours, and to about 0.03 electron. In our tests an imbalance of under 0.2 electron followed the gradient poorly. In a few test crystals an s electron was worth about +3.6 mm/s of shift, and a p electron −0.4.", "The remaining notes are on the crystal's structure and ground state.", "Started from a learned potential's guess instead, DFT relaxes the crystal into another form, with space group P1 and 21.48 Å³ per atom, which is 10 meV per atom lower, and which the energy above the hull doesn't count."]}, "run_times": {"this_property": ["r²SCAN single point with electric field gradients, 2 runs (10 atoms): 42 s (960 k-points) and 4.7 min (2,080 k-points) on 16 vCPUs.", "r²SCAN single point (10 atoms, 480 k-points): 94 s on 16 vCPUs (Intel Xeon).", "Together these used 1.8 vCPU-hours."]}}